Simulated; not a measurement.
{"formula": "MgCd3Se4", "space_group": "P-43m", "property": "point defect", "of": {"defect": "interstitial H"}, "method": {"name": "HSE06 supercell at one k-point, with the atoms held where r²SCAN+rVV10 left them after a search in PBEsol, and corrected for its size", "program": "VASP 6.6.1, with our DFT code for the band gap and the permittivities, and pydefect 0.10.1 for the correction", "known_error": "Hydrogen's levels were 0.09 eV from measured ones on average in eight semiconductors."}, "notes": ["Charges from +1 to −1 were calculated, in a supercell of 48 atoms whose images lie 10.5 Å apart. There, at one mean-value k-point, away from Γ, VASP relaxed ten defect structures with PBEsol, and then, with r²SCAN+rVV10, the best at each charge that the defect held. A relaxation stops, often at its first step in the second functional, once it is predicted to gain under 4 meV more in the first or 8 meV in the second, and that gain is counted. One that runs out of steps may have up to 50 meV left. The size correction (after Kumagai and Oba) uses a static permittivity of 8.8.", "Only its likeliest places were calculated, so a lower one may have been missed. Only the nearest neighbours are listed, so longer bonds may be left out.", "The remaining notes are on the crystal's structure and ground state.", "The gap in r²SCAN+rVV10 is typically 20 to 30% too narrow, by our tests."], "values": {"host_band_gap_eV": 2.04, "stable_charges": [1, -1], "transition_levels": [{"charges": "+1/-1", "above_valence_band_eV": 1.82, "below_conduction_band_eV": 0.22}]}, "structure": {"cell": {"a": 6.057}, "sites": [["Mg", "1a", 0, 0, 0], ["Cd", "3c", 0, 0.5, 0.5], ["Se", "4e", 0.2446, 0.2446, 0.2446]], "relaxed_in": "r²SCAN+rVV10", "starting_structure": "a calculated one from the Open Quantum Materials Database"}, "ground_state": {"method": "r²SCAN+rVV10", "program": "our DFT code", "energy_above_hull_meV_per_atom": 8, "magnetic_order": "none"}, "notes_on_the_results": {"notes": ["VASP then ran HSE06 on three of the defect's structures and on the perfect cell, with the atoms held. Those are the states that were stable in r²SCAN or might become so, and the hybrid hasn't tested any other charge. The valence-band top is the perfect cell's highest level, moved by r²SCAN's step from its k-point to the true top, and the gap of 2.0 eV is HSE06's by our DFT code.", "As the Fermi level rises through the gap, the defect's charge goes from +1 to −1. (+1/−1) lies 1.82 eV above the valence-band top and 0.22 eV below the conduction-band bottom. It takes more than one electron at once (negative U), and there the charge 0 lies 0.19 eV higher by a hydrogen-like estimate.", "Counting from the valence-band top, the study from r²SCAN+rVV10's energies, in the same gap, has (+1/−1) at 1.64 eV.", "At a charge of +1, it has 1 Se at 1.49 Å. At a charge of −1, it has 1 Mg at 2.01 Å and 2 Cd at 2.12 to 2.19 Å."]}, "run_times": {"this_property": ["Our DFT code, r²SCAN single point, 2 runs (8 atoms): 5 s (54 k-points) and 8 s (256 k-points) on 4 vCPUs.", "Our DFT code, r²SCAN single point with band energies, 3 runs (8 atoms): from 3 s (54 k-points, bands at 2 k-points) to 10 s (5×5×5 k-mesh, bands at 4 k-points) on 4 vCPUs, summing to 23 s.", "Our DFT code, HSE06 single point (8 atoms, 54 k-points): 14 s on 16 vCPUs (AMD EPYC).", "Our DFT code, r²SCAN DFPT Γ-point phonons, permittivity and Born charges with their ground state (8 atoms, 5×5×5 k-mesh, further k-points of its own for the field's response): 40 s on 16 vCPUs (AMD EPYC).", "pydefect, finite-size charge corrections, 18 runs: 1 to 4 s each on 4 vCPUs (AMD EPYC), summing to 45 s.", "Its runs, timed or not, include those on the perfect crystal, and the semilocal search for the defect's structures."]}}